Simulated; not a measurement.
{"formula": "Ta14AuS2", "space_group": "R-3", "property": "vacancy", "of": {"defect": "Ta vacancy", "site": ["Ta", "18f", 0.0337, 0.7639, 0.1249], "charge": 0}, "method": {"name": "r²SCAN supercell, relaxed in a fixed cell", "program": "dft", "known_error": "In 25 pure metals the vacancy's energy was 0.3 eV from the measured one on average and up to 1.1 eV off; no alloy or metallic compound was checked, and of magnetic compounds only two oxides, whose O vacancies were 0.3 and 0.9 eV too high."}, "notes": ["It is in a supercell of 68 atoms that repeats every 10.6 Å.", "In the compound the chemical potential of Ta is at most its element's, and wherever it is lower, the vacancy costs less by as much.", "An element's sites are numbered in the order in which the structure lists them.", "The values leave out spin–orbit coupling."], "values": {"formation_energy_with_its_atom_put_in_its_element_eV": 2.43, "the_same_with_no_atom_moved_eV": 2.98, "element_as": "bcc Ta (space group Im-3m)", "change_of_net_moment_muB": 0.0}, "structure": {"cell": {"a": 7.437, "c": 18.39}, "sites": [["Ta", "6c", 0, 0, 0.4198], ["Ta", "18f", 0.0057, 0.2598, 0.7046], ["Ta", "18f", 0.0337, 0.7639, 0.1249], ["Au", "3a", 0, 0, 0], ["S", "6c", 0, 0, 0.2111]], "relaxed_in": "r²SCAN", "starting_structure": "a calculated one from the Materials Cloud three-dimensional crystals database, as copied in the data set Massive Atomic Diversity"}, "ground_state": {"method": "r²SCAN", "program": "dft", "energy_above_hull_meV_per_atom": 3, "magnetic_order": "none"}, "notes_on_the_results": {"notes": ["Of the sites that DFT relaxed, the cheapest is Ta3.", "Relaxing moves the nearest atoms: 1 S by 0.30 Å inwards; 2 Ta by 0.14 to 0.25 Å inwards.", "A learned potential (PET-OMat) gave DFT its first guesses, and found no other low minimum by pushing the atoms around this vacancy. From the undistorted crystal, DFT reached the same energy. Also relaxed: Ta1, 0.44 eV higher (its largest move is Ta's 0.27 Å); Ta2, 0.75 eV higher (its largest move is S's 0.27 Å). That comparison is only on the relaxation's coarser k-points."]}, "run_times": {"this_property": ["The learned potential PET-OMat, relaxations of a supercell with a vacancy (67 atoms, 3 defect positions): 39 s on 16 vCPUs (AMD EPYC).", "r²SCAN relaxation in a fixed cell, 5 runs (3×3×3 k-mesh): from 69 s to 2.6 min (both of those: 67 atoms, 6 steps) on 16 vCPUs (AMD EPYC), summing to 11 min.", "r²SCAN single point, 13 runs: from 18 s (17 atoms, 8×8×8 k-mesh) to 5.7 min (67 atoms, 128 k-points) on 16 vCPUs, summing to 31 min.", "r²SCAN single point (17 atoms, 108 k-points): 20 s on 4 vCPUs (AMD EPYC).", "Together these used 11 vCPU-hours.", "Its runs, timed or not, include those on the perfect crystal, but not any shared ones behind its element's energy."]}}